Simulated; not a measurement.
{"formula": "Pb2HoAl3O8", "space_group": "Pn-3m", "property": "relaxed structure and formation energy", "method": {"name": "r²SCAN", "program": "Our DFT code, and our DFT code for spin–orbit coupling", "known_error": "On compounds of trivalent lanthanides with 4f in the core in our tests, it missed measured volumes by 1.5% and five formation enthalpies by 0.1 eV per atom on average. Its competing phases and elements may have used any of our builds. Put on one zero, their energies agreed within 0.13 meV per atom in nine of ten, but about one magnetic run in fifty ended in another state."}, "notes": ["A learned potential took the relaxation's first steps, and DFT finished it. No distortion of lower symmetry was looked for, except any that an order of spins or orbitals brings, so the crystal may be unstable against one.", "The values with spin–orbit coupling rest on a further run, with no atom moved. All the others leave it out. In our tests on four compounds of Pb, formation energies lay 0.12 eV per atom below measured enthalpies on average without the coupling, and 0.03 below with it.", "The hull is built from a list of measured and predicted phases of these elements, in the same method. Most of those were relaxed by a learned potential and then loosely by DFT, which in a few left the potential's cell as it was.", "A label such as O1 counts that element's sites, in the structure's order.", "Our list of phases has no other structure of this formula, so none was compared.", "Ho is calculated as trivalent, with its 4f electrons held in the core, so their moment and levels are left out. Its PAW file is pslibrary's, regenerated with an added f projector that was set by agreement with VASP.", "The gap in r²SCAN is usually too narrow, but the 4f levels that are left out, above all Pr's and Tb's, can really lie inside a wide gap, and make the real one narrower still.", "With spin–orbit coupling a gap in r²SCAN is usually too narrow, so it needn't be nearer the real one than the gap without."], "values": {"formation_energy_eV_per_atom": -2.818, "energy_above_hull_meV_per_atom": 43, "band_gap_eV": 3.38, "gap_is_direct": false, "least_direct_gap_eV": 3.62, "density_g_per_cm3": 6.25, "volume_Å3_per_atom": 14.97, "magnetic_order_without_4f_moments": "none", "formation_energy_with_spin_orbit_eV_per_atom": -2.777, "band_gap_with_spin_orbit_eV": 2.87, "least_direct_gap_with_spin_orbit_eV": 3.12, "dimensions_of_bonding": 3, "is_polar": false, "nearest_neighbours_Å": {"Al–O": 1.73, "Ho–O": 2.25, "Pb–O": 2.34}, "neighbours": {"Pb": "3 O at 2.34 Å [PbO₃ trigonal pyramid]", "Ho": "8 O (2 at 2.25 and 6 at 2.52 Å, the nearest two 180° apart) [distorted HoO₈ hexagonal bipyramid]", "Al": "4 O at 1.73 Å [AlO₄ tetrahedron, angles 96 to 121°]", "O1": "1 Ho at 2.25 Å and 3 Pb at 2.34 Å", "O2": "2 Al at 1.73 Å (148° apart) and 1 Ho at 2.52 Å"}, "shortest_distances_of_other_pairs_Å": {"Ho–Al": 3.33, "Al–Al": 3.33, "Pb–Pb": 3.58, "Pb–Al": 3.83, "Pb–Ho": 3.94}, "lowest_mixture_of_other_formulas": [{"formula": "Ho3Al5O12", "space_group": "Ia-3d", "share_of_atoms": 0.476, "formation_energy_eV_per_atom": -3.605, "structure_is_from": "the Materials Project"}, {"formula": "PbO", "space_group": "P4/nmm", "share_of_atoms": 0.286, "formation_energy_eV_per_atom": -1.248, "structure_is_from": "the Materials Project"}, {"formula": "Al2O3", "space_group": "R-3c", "share_of_atoms": 0.238, "formation_energy_eV_per_atom": -3.308, "structure_is_from": "the Materials Project"}], "energy_above_that_mixture_meV_per_atom": 43}, "measured": ["Measured at an unlisted temperature: a = 9.416 Å (Scheikowski and Müller-Buschbaum, Zeitschrift für anorganische und allgemeine Chemie, 1993; COD 2002655). The relaxed volume is 0.4% larger. In the measured cell, the relaxed fractional coordinates put every atom within 0.13 Å of its measured place.", "Measured: volume 14.91 Å³/atom (diffraction)."], "structure": {"origin_choice": 2, "cell": {"a": 9.429}, "sites": [["Pb", "8e", 0.3841, 0.3841, 0.3841], ["Ho", "4b", 0, 0, 0], ["Al", "12f", 0.5, 0.25, 0.75], ["O", "8e", 0.1375, 0.1375, 0.1375], ["O", "24k", 0.0908, 0.0908, 0.7654]], "relaxed_in": "r²SCAN", "before_relaxation": {"source": "a measured one from the Crystallography Open Database", "space_group": "Pn-3m", "origin_choice": 2, "cell": {"a": 9.416}, "sites": [["Pb", "8e", 0.3845, 0.3845, 0.3845], ["Ho", "4b", 0, 0, 0], ["Al", "12f", 0.5, 0.25, 0.75], ["O", "8e", 0.142, 0.142, 0.142], ["O", "24k", 0.099, 0.099, 0.772]]}}, "notes_on_the_results": {"notes": ["Through its 3 O, Pb shares edges with 3 Pb, and corners with 3 Ho. Through its 8 O, Ho shares edges with 6 Al, and corners with 6 Pb. Through its 4 O, Al shares edges with 2 Ho, and corners with 4 Al (Al–O–Al 148°).", "The formation energy is relative to fcc Pb, hcp Ho (with weak ferromagnetic 5d moments in r²SCAN; another order or stacking of that metal may lie slightly lower), fcc Al and O₂ molecules.", "The relaxed crystal is itself among the listed phases, one from the Materials Project, and the Materials Project or the COD lists a sample in its space group.", "Formation energies here have false steps from one lanthanide to the next. In our tests against measurement, and relative to La₂O₃, the sesquioxides in plain r²SCAN are bound too weakly by 0.4 eV for each Pr, 0.25 for Nd and 0.1 for Sm, and too strongly for Tb to Tm. The steps are smaller in alloys. The energy above the hull mostly cancels these steps. These calculations overstate the lanthanides' contraction. In our r²SCAN tests against measured cells, insulators' volumes were typically 2% too large with Pr or Nd and 1 to 2% too small with Dy to Tm, against 0.5% too large with Y, La or Lu.", "No moments survive from a start with parallel spins.", "The band gap is indirect, from Γ to R. The least direct gap lies at a point near k = (0.49, 0.4, 0.38). Here k is in the reciprocal axes of the conventional cell.", "The earlier builds can't add it with PAW files that hold 4f electrons in the core. The two runs' gaps are 2.87 eV with the coupling and 3.37 eV without it, and the gap that is given adds that change to the ground state's own."]}, "run_times": {"relaxation_and_ground_state": ["The learned potential PET-OMat, first guess at the structure, which DFT may not use (56 atoms): 13 s on 4 vCPUs (AMD EPYC).", "Our DFT code, r²SCAN single point, 2 runs (56 atoms): 13 s (54 k-points) and 14 s (3×3×3 k-mesh, spin-polarised) on 16 vCPUs (AMD EPYC).", "Our DFT code, r²SCAN relaxation (56 atoms, 3×3×3 k-mesh, 5 steps): 14 s on 16 vCPUs (AMD EPYC).", "Our DFT code, r²SCAN single point with band energies, 3 runs (56 atoms, 3×3×3 k-mesh): from 14 s (bands at 9 k-points) to 16 s (bands at 15 k-points) on 16 vCPUs (AMD EPYC), summing to 45 s.", "Our DFT code, r²SCAN single point with band energies (56 atoms, 3×3×3 k-mesh, bands at 11 k-points): 11 s on 16 vCPUs (Intel Xeon).", "Our DFT code, r²SCAN+SOC single point with band energies (56 atoms, 3×3×3 k-mesh, bands at 11 k-points, with a search for the band edges over many further k-points): 3.1 min on 16 vCPUs (Intel Xeon).", "Together these used 76 vCPU-minutes."]}}